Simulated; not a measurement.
{"formula": "CePt2In", "space_group": "P6_3/mmc", "property": "electric field gradients and quadrupole couplings", "method": {"name": "r²SCAN", "program": "dft", "known_error": "These runs use the DFT code's usual PAW data, as the ground state did."}, "notes": ["The gradients are for atoms at rest. Vzz is the tensor's principal value of largest size. A coupling is the size of eQVzz/h, for the isotope's tabulated quadrupole moment Q (Stone, IAEA, INDC(NDS)-0833, 2021).", "Spin–orbit coupling is left out, which can move the gradients at and beside Ce, Pt and In. In our tests it moved some heavy elements' by next to nothing, and Bi's in Bi₂Se₃ by over half.", "We haven't compared a gradient at Pt with measurement, so the known error doesn't cover it.", "The remaining notes are on the crystal's structure and ground state.", "r²SCAN leaves the 4f electron of trivalent Ce at the Fermi level, which can make an insulator a metal. A partly filled 4f shell has several states in r²SCAN, and a calculation can end in one that is up to 0.1 eV per atom above the lowest.", "r²SCAN can give a metal moments that are too large, or that the real one lacks, and can choose the wrong order."], "caution": "Some of these results are doubtful; see the notes after them.", "structure": {"cell": {"a": 4.606, "c": 9.248}, "sites": [["Ce", "2c", "1/3", "2/3", 0.25], ["Pt", "4f", "1/3", "2/3", 0.5873], ["In", "2a", 0, 0, 0]], "relaxed_in": "r²SCAN", "starting_structure": "a calculated one from the Alexandria database"}, "values": {"sites": {"Ce": {"Vzz_1e21_V_per_m2": null}, "Pt": {"Vzz_1e21_V_per_m2": -3.48, "asymmetry": 0.02, "Vzz_axis": "along c (towards a neighbouring Pt)"}, "In": {"Vzz_1e21_V_per_m2": 15.6, "asymmetry": 0.0, "isotope": "115In", "quadrupole_coupling_size_MHz": 291, "highest_NQR_line_MHz": 48.5}}}, "ground_state": {"method": "r²SCAN", "program": "dft", "energy_above_hull_meV_per_atom": 0, "magnetic_order": "ferromagnetic", "kind_of_order_is_decided_in_this_method": false}, "notes_on_the_results": {"notes": ["In 10²¹ V/m², Vzz comes out as −6.8 (asymmetry 0.01) at Ce. That isn't given as a value, since the f shell may be partly filled, and this calculation can't be relied on for which of its orbitals are filled.", "At Pt, a coarser mesh of k-points changes the gradient by 11%.", "Among the atoms of Pt, Vzz lies along 2 different directions.", "By Löwdin's projections in the DFT code, Pt's d orbitals hold 9.03 electrons, and dxy + dx²−y² − (dxz + dyz)/2 − dz² is −0.06, with z along the axis of Vzz. These counts move charge from anions to cations, so they compare only between sites with like neighbours, and to about 0.03 electron. A positive imbalance makes Vzz more positive, but uneven p orbitals, which aren't counted, often outweigh it.", "The gradient at Pt is what is left of large parts that cancel.", "At In, a coarser mesh of k-points may change the gradient by up to a quarter, or by 0.04 × 10²¹ V/m² where it is small.", "The gradients are those of the magnetic state, whose order, uneven filling of the orbitals or slight distortion can give a site a gradient or an asymmetry that the structure's symmetry forbids. Where it makes a site's atoms differ, the largest is given. Vzz runs from +14.8 to +15.6 at In. An NQR line leaves out the hyperfine field of that order, which would split it.", "The remaining notes are on the crystal's structure and ground state.", "The magnetic order is undecided, since the lowest states are too close to rank with confidence."]}, "run_times": {"this_property": ["r²SCAN single point with electric field gradients (16 atoms, 588 k-points, spin-polarised): 5.5 min on 16 vCPUs (Intel Xeon).", "r²SCAN single point with electric field gradients on a coarser k-mesh as a check (16 atoms, 288 k-points, spin-polarised): 2.8 min on 16 vCPUs (Intel Xeon).", "r²SCAN single point (16 atoms, 432 k-points, spin-polarised): 9.9 min on 16 vCPUs (Intel Xeon).", "Together these used 4.8 vCPU-hours."]}}